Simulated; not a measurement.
{"series": "Selective deposition: H₂ [hydrogen] on what each precursor leaves on amorphous TiO₂ with 4.1 OH per nm²", "what_changes": "the precursor", "about": "These values are gathered from the members' own records, and the series may have further members that aren't given here. A pair of members is compared in the methods that have both. The methods disagree on it if two put it in opposite orders, each by more than any stated margin, and it's otherwise too close to tell if one is within that margin. Signs are counted likewise. A percentage is null where the mean size is within the margin. Agreement between methods doesn't show that they're right.", "quantities": [{"quantity": "the whole molecule's adsorption energy, in eV", "methods_and_checks": ["Plane-wave PAW DFT on slabs in the DFT code. Learned potentials proposed the structures, r²SCAN+rVV10 converged them, and any other method is a single point on those. Energies have no zero-point terms. The fastest of the searched reactions is taken for each member, by transition-state theory at 250 °C and 10 Pa, so its sort can change along the series. No rate can exceed the gas's collisions with a site. A star marks what is bound to the surface, and an amorphous face is one small patch, whose sites may not be typical. A product can fall back until its by-product leaves, or until a further step uses it up, which is assumed to take a second. An H atom that splits off an arriving molecule on a metal is assumed not to return. This method's transition states missed our check against measurements: r²SCAN+rVV10 put 18 of 19, mostly of small molecules on silicon and metals, lower against the gas than experiments do, and was off by 0.38 eV on average (76% of their mean size, or 3.7 decades in a rate at 250 °C), and rev-vdW-DF2 by 0.30 eV (59%). A second check judged r²SCAN+rVV10's mean errors by pass marks that we fixed beforehand. Its measurements are mostly of small molecules, and its desorptions mostly of weakly bound ones, near 200 K. The 55 free-energy barriers to desorption from metals were 22% off, mostly too high, which passes, but is no better than guessing one value for all (rev-vdW-DF2 was 30% off, mostly too low, and misses). Without Au and Ag r²SCAN+rVV10's error is 32%, which would miss. The 31 on bare oxides and graphite were 18% off, which passes (rev-vdW-DF2 was 29% off, and misses). The 20 prefactors of desorption were 1.5 decades off, mostly too high, which only just passes, but is no better than guessing one value for all. The 16 free-energy barriers to a first reaction on metals were 26% off, mostly too low, which misses (rev-vdW-DF2 was 26% off, mostly too low, and misses). The 14 free-energy barriers to a layer's decomposition on metals were 51% off, mostly too high, which misses, and is no better than guessing one value for all (rev-vdW-DF2 was 50% off, and misses). The worst was four times too high, in a perfect layer that left its fragments no free site, and 3 more layers gave no value. The 10 chances that a precursor reacts at a collision were 4.2 decades off, too high in 8, which misses, and is no better than guessing one value for all (rev-vdW-DF2 was 4.0 decades off, too high in 8, and misses). About half of those references are our estimates from the dose that saturates a face, whereas the calculation is for its best site. The 12 chances that H₂ or CH₄ reacts at a collision with a metal were 1.6 decades off, too high in 12, which passes (rev-vdW-DF2 was 1.0 decades off, too high in 10, and passes). The 43 full layers' densities were 27% off, which misses. On metals the outcome was right for 42 of 43 molecules that react on heating, and 18 of 27 that leave whole, which misses. Another 5 of its slowest cases hadn't ended. No rate was checked for a precursor of Mo, Ru or Hf, on a native oxide, or for any precursor on a layer. These are calculated steps on ideal slabs, and no forecast of whether or where a film grows, even where the methods agree. A rule that we built on such steps called 22 of 50 published cases of selective deposition rightly (44%), where always saying “no selectivity” gets 25."], "members": [{"member": "Mo(CO)₆ [hexacarbonylmolybdenum]", "note": "D3's coefficients for Mo switch near these structures, by a step of about 0.08 eV for each such atom, so HSE06-D3(BJ)'s values are less sure. The fragment is taken as given. By r²SCAN+rVV10 at 250 °C and 10 Pa it forms at 10^-6.3 s⁻¹ for each site.", "r²SCAN+rVV10": -0.08, "rev-vdW-DF2": -0.07, "optB88-vdW": -0.09, "HSE06-D3(BJ)": -0.09, "ωB97M-V": -0.08}, {"member": "Mo(C₆H₆)₂ [bis(benzene)molybdenum]", "note": "The fragment is taken as given. By r²SCAN+rVV10 at 250 °C and 10 Pa it forms at 10^1.8 s⁻¹ for each site. That first reaction has doubts of its own.", "r²SCAN+rVV10": -0.36, "rev-vdW-DF2": -0.24, "HSE06-D3(BJ)": -0.38}, {"member": "Mo(MeCp)(CO)₂(NO) [dicarbonyl(methylcyclopentadienyl)(nitrosyl)molybdenum]", "note": "D3's coefficients for Mo switch near these structures, by a step of about 0.10 eV for each such atom, so HSE06-D3(BJ)'s values are less sure. The fragment is taken as given. By r²SCAN+rVV10 at 250 °C and 10 Pa it forms at 10^-2.8 s⁻¹ for each site.", "r²SCAN+rVV10": -0.35, "rev-vdW-DF2": -0.3, "optB88-vdW": -0.34, "HSE06-D3(BJ)": -0.42}, {"member": "Mo(NMe₂)₄ [tetrakis(dimethylamido)molybdenum]", "note": "D3's coefficients for Mo switch near these structures, by a step of about 0.11 eV for each such atom, so HSE06-D3(BJ)'s values are less sure. The fragment is taken as given. By r²SCAN+rVV10 at 250 °C and 10 Pa it forms at 10^4.1 s⁻¹ for each site. That first reaction has doubts of its own.", "r²SCAN+rVV10": -0.05, "rev-vdW-DF2": -0.05, "optB88-vdW": -0.07, "HSE06-D3(BJ)": -0.07}, {"member": "Mo(NtBu)₂(NMe₂)₂ [bis(tert-butylimido)bis(dimethylamido)molybdenum]", "note": "D3's coefficients for Mo switch near these structures, by a step of about 0.13 eV for each such atom, so HSE06-D3(BJ)'s values are less sure. The fragment is taken as given. By r²SCAN+rVV10 at 250 °C and 10 Pa it forms at 10^4.1 s⁻¹ for each site. That first reaction has doubts of its own.", "r²SCAN+rVV10": -0.19, "rev-vdW-DF2": -0.11, "optB88-vdW": -0.13, "HSE06-D3(BJ)": -0.16}, {"member": "Mo(PhEt)₂ [bis(ethylbenzene)molybdenum]", "note": "The fragment is taken as given. By r²SCAN+rVV10 at 250 °C and 10 Pa it forms at 10^-1.3 s⁻¹ for each site, and falls back at 10^3.3 s⁻¹. That first reaction has doubts of its own.", "r²SCAN+rVV10": -0.08, "rev-vdW-DF2": -0.09, "optB88-vdW": -0.12, "HSE06-D3(BJ)": -0.12}, {"member": "Mo(cht)(CO)₃ [tricarbonyl(cycloheptatriene)molybdenum]", "note": "The fragment is taken as given. By r²SCAN+rVV10 at 250 °C and 10 Pa it forms at 10^1.2 s⁻¹ for each site, and falls back at 10^7.9 s⁻¹.", "r²SCAN+rVV10": -0.13, "rev-vdW-DF2": -0.09, "optB88-vdW": -0.12, "HSE06-D3(BJ)": -0.13, "ωB97M-V": -0.14}, {"member": "MoCl₅ [molybdenum pentachloride]", "note": "The fragment is taken as given. By r²SCAN+rVV10 at 250 °C and 10 Pa it forms at 10^4.1 s⁻¹ for each site.", "r²SCAN+rVV10": -0.12, "rev-vdW-DF2": -0.08, "optB88-vdW": -0.11, "HSE06-D3(BJ)": -0.12}, {"member": "MoCp₂H₂ [bis(cyclopentadienyl)dihydridomolybdenum]", "note": "The fragment is taken as given. By r²SCAN+rVV10 at 250 °C and 10 Pa it forms at 10^-1.0 s⁻¹ for each site.", "r²SCAN+rVV10": -0.09, "rev-vdW-DF2": -0.1, "optB88-vdW": -0.12, "HSE06-D3(BJ)": -0.11}, {"member": "MoF₆ [molybdenum hexafluoride]", "note": "The fragment is taken as given. By r²SCAN+rVV10 at 250 °C and 10 Pa it forms at 10^3.1 s⁻¹ for each site. That first reaction has doubts of its own.", "r²SCAN+rVV10": -0.03, "rev-vdW-DF2": -0.02, "optB88-vdW": -0.03, "HSE06-D3(BJ)": -0.04, "ωB97M-V": -0.03}, {"member": "MoOCl₄ [tetrachlorooxomolybdenum]", "note": "The fragment is taken as given. By r²SCAN+rVV10 at 250 °C and 10 Pa it forms at 10^4.1 s⁻¹ for each site.", "r²SCAN+rVV10": -0.07, "rev-vdW-DF2": -0.06, "optB88-vdW": -0.08, "HSE06-D3(BJ)": -0.08, "ωB97M-V": -0.08}, {"member": "MoOF₄ [tetrafluorooxomolybdenum]", "note": "The fragment is taken as given. By r²SCAN+rVV10 at 250 °C and 10 Pa it forms at 10^4.2 s⁻¹ for each site.", "r²SCAN+rVV10": -0.15, "rev-vdW-DF2": -0.1, "optB88-vdW": -0.13, "HSE06-D3(BJ)": -0.15, "ωB97M-V": -0.15}, {"member": "MoO₂(acac)₂ [bis(acetylacetonato)dioxomolybdenum]", "note": "D3's coefficients for Mo switch near these structures, by a step of about 0.09 eV for each such atom, so HSE06-D3(BJ)'s values are less sure. The fragment is taken as given. By r²SCAN+rVV10 at 250 °C and 10 Pa it forms at 10^3.8 s⁻¹ for each site. That first reaction has doubts of its own.", "r²SCAN+rVV10": -0.13, "rev-vdW-DF2": -0.09, "optB88-vdW": -0.13, "HSE06-D3(BJ)": -0.15, "ωB97M-V": -0.14}, {"member": "MoO₂Br₂ [dibromodioxomolybdenum]", "note": "D3's coefficients for Mo switch near these structures, by a step of about 0.09 eV for each such atom, so HSE06-D3(BJ)'s values are less sure. The fragment is taken as given. By r²SCAN+rVV10 at 250 °C and 10 Pa it forms at 10^4.1 s⁻¹ for each site. That first reaction has doubts of its own.", "r²SCAN+rVV10": -0.09, "rev-vdW-DF2": -0.08, "optB88-vdW": -0.12, "HSE06-D3(BJ)": -0.12, "ωB97M-V": -0.11}, {"member": "MoO₂Cl₂ [dichlorodioxomolybdenum]", "note": "D3's coefficients for Mo switch near these structures, by a step of about 0.09 eV for each such atom, so HSE06-D3(BJ)'s values are less sure. The fragment is taken as given. By r²SCAN+rVV10 at 250 °C and 10 Pa it forms at 10^4.2 s⁻¹ for each site. That first reaction has doubts of its own.", "r²SCAN+rVV10": -0.04, "rev-vdW-DF2": -0.04, "optB88-vdW": -0.06, "HSE06-D3(BJ)": -0.07, "ωB97M-V": -0.05}, {"member": "Ru(C₆H₆)(chd) [(benzene)(1,3-cyclohexadiene)ruthenium]", "note": "The fragment is taken as given. By r²SCAN+rVV10 at 250 °C and 10 Pa it forms at 10^3.6 s⁻¹ for each site, and falls back at 10^6.5 s⁻¹.", "r²SCAN+rVV10": -0.1, "rev-vdW-DF2": -0.09, "optB88-vdW": -0.13, "HSE06-D3(BJ)": -0.12}, {"member": "Ru(EtCp)(dmpd) [(2,4-dimethylpentadienyl)(ethylcyclopentadienyl)ruthenium]", "note": "The face has rearranged under the bound molecule, in that 1 of its Ru–O bonds parted. The binding includes that, and no barrier to it was searched for. The fragment is taken as given. By r²SCAN+rVV10 at 250 °C and 10 Pa it forms at 10^2.4 s⁻¹ for each site. That first reaction has doubts of its own.", "r²SCAN+rVV10": -0.26, "rev-vdW-DF2": -0.2, "optB88-vdW": -0.17, "HSE06-D3(BJ)": -0.34}, {"member": "Ru(EtCp)₂ [bis(ethylcyclopentadienyl)ruthenium]", "note": "The face has rearranged under the bound molecule, in that 1 of its Ru–O bonds parted. The binding includes that, and no barrier to it was searched for. The bound molecule has a bond far longer than in the gas (H–H, by 23%), so it's only loosely called whole. The fragment is taken as given. By r²SCAN+rVV10 at 250 °C and 10 Pa it forms at 10^-7.2 s⁻¹ for each site.", "r²SCAN+rVV10": -0.34, "optB88-vdW": -0.26, "HSE06-D3(BJ)": -0.43}, {"member": "Ru(acac)₂(CO)₂ [bis(acetylacetonato)dicarbonylruthenium]", "note": "The fragment is taken as given. By r²SCAN+rVV10 at 250 °C and 10 Pa it forms at 10^-6.2 s⁻¹ for each site.", "r²SCAN+rVV10": -0.09, "rev-vdW-DF2": -0.08, "optB88-vdW": -0.11, "HSE06-D3(BJ)": -0.1}, {"member": "Ru(acac)₃ [tris(acetylacetonato)ruthenium]", "note": "The fragment is taken as given. By r²SCAN+rVV10 at 250 °C and 10 Pa it forms at 10^-1.7 s⁻¹ for each site. That first reaction has doubts of its own.", "r²SCAN+rVV10": -0.14, "rev-vdW-DF2": -0.1, "optB88-vdW": -0.13, "HSE06-D3(BJ)": -0.14}, {"member": "Ru(chd)(CO)₃ [tricarbonyl(1,3-cyclohexadiene)ruthenium]", "note": "D3's coefficients for Ru switch near these structures, by a step of about 0.10 eV for each such atom, so HSE06-D3(BJ)'s values are less sure. The fragment is taken as given. By r²SCAN+rVV10 at 250 °C and 10 Pa it forms at 10^-2.1 s⁻¹ for each site, and falls back at 10^5.1 s⁻¹.", "r²SCAN+rVV10": -0.14, "rev-vdW-DF2": -0.1, "optB88-vdW": -0.13, "HSE06-D3(BJ)": -0.15, "ωB97M-V": -0.15}, {"member": "Ru(dmpd)₂ [bis(2,4-dimethylpentadienyl)ruthenium]", "note": "The fragment is taken as given. By r²SCAN+rVV10 at 250 °C and 10 Pa it forms at 10^2.9 s⁻¹ for each site. That first reaction has doubts of its own.", "r²SCAN+rVV10": -0.48, "rev-vdW-DF2": -0.37, "optB88-vdW": -0.38, "HSE06-D3(BJ)": -0.54}, {"member": "RuCpEt(CO)₂ [dicarbonyl(cyclopentadienyl)(ethyl)ruthenium]", "note": "D3's coefficients for Ru switch near these structures, by a step of about 0.10 eV for each such atom, so HSE06-D3(BJ)'s values are less sure. The fragment is taken as given. By r²SCAN+rVV10 at 250 °C and 10 Pa it forms at 10^-2.8 s⁻¹ for each site.", "r²SCAN+rVV10": -0.09, "rev-vdW-DF2": -0.08, "optB88-vdW": -0.12, "HSE06-D3(BJ)": -0.12, "ωB97M-V": -0.11}, {"member": "RuCp₂ [bis(cyclopentadienyl)ruthenium]", "note": "The face has rearranged under the bound molecule, in that 1 of its Ru–O bonds parted. The binding includes that, and no barrier to it was searched for. The fragment is taken as given. By r²SCAN+rVV10 at 250 °C and 10 Pa it forms at 10^-6.7 s⁻¹ for each site.", "rev-vdW-DF2": -0.32, "optB88-vdW": -0.31}]}, {"quantity": "the energy of the fastest reaction's top, from the reactants, in eV"}, {"quantity": "the fastest reaction's barrier from the bound molecule, in eV"}, {"quantity": "the fastest reaction's effective free-energy barrier G at 250 °C and 10 Pa, in eV, such that its rate for a site is (kT/h) exp(−G/kT)"}]}